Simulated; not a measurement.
{"subject": "3C-SiC with N on 3.12% of the C sites (1.5×10²¹ cm⁻³)", "series": ["Dopants on 3.12% of the C sites of 3C-SiC (1.5×10²¹ cm⁻³)", "N on C in 3C-SiC"], "host": {"name": "3C-SiC", "space_group": "F-43m", "conventional_vectors_ang": {"a": [4.357, 0.0, 0.0], "b": [0.0, 0.0, 4.357], "c": [0.0, -4.357, 0.0]}, "about": "Its lattice was relaxed beforehand in our DFT code, with r²SCAN.", "conduction_edge_at": "X", "valence_edge_at": "Γ"}, "cell": {"about": "One neutral dopant in a periodic cell with the undoped lattice, so the dopants form an ordered array, all of them substitutional, with no pairs, clusters or compensating defects. It doesn't show whether so much can be dissolved, or how much of it would be active in a real sample. In particular, one neutral dopant can't form a negative DX centre by taking another's electron.", "formula": "Si32C31N", "nearest_dopants_apart_ang": 8.7, "vectors_ang": [[8.713, 0.0, 0.0], [0.0, 8.713, 0.0], [0.0, 0.0, 8.713]]}, "structure": {"method": "r²SCAN in VASP 6.6.1 (our patched build), on a k-mesh of 3×3×3, through Γ, with our own optimiser. PBEsol first relaxed 6 starts with no symmetry in a cell of 64 atoms: the dopant on its site, with its neighbours moved out or in, with a bond broken in either of two ways, and shaken. r²SCAN then relaxed the lowest few there, each with the symmetry that it nearly had, and the best once more with no symmetry and a bond stretched. A form with less symmetry is taken only if it's lower by about 0.03 eV. In r²SCAN, a dopant whose valence differs from the replaced atom's began with a moment, and unless one is given lost it, or was lower without it. A hybrid's own relaxation, which wasn't run, might trap a carrier that this leaves free.", "site": "C site, beside 4 Si", "point_group": "-43m", "keeps_the_site's_symmetry": true, "dopant's_move_ang": 0.0, "bonds_ang": ["Si 1.913", "Si 1.913", "Si 1.913", "Si 1.913"], "the_replaced_atom's_bonds_ang": ["Si 1.887", "Si 1.887", "Si 1.887", "Si 1.887"], "atoms_near_the_dopant_ang": ["N 0.000 0.000 0.000", "Si -1.104 1.104 1.104", "Si -1.104 -1.104 -1.104", "Si 1.104 1.104 -1.104", "Si 1.104 -1.104 1.104", "C 0.004 2.166 2.166", "C -0.004 2.166 -2.166", "C -0.004 -2.166 2.166", "C 0.004 -2.166 -2.166", "C 2.166 0.004 2.166", "C 2.166 -0.004 -2.166", "C 2.166 2.166 0.004", "C 2.166 -2.166 -0.004", "C -2.166 -0.004 2.166", "C -2.166 0.004 -2.166", "C -2.166 2.166 -0.004", "C -2.166 -2.166 0.004", "Si -1.089 1.089 -3.272", "Si -1.089 3.272 -1.089", "Si -1.089 -3.272 1.089", "Si -1.089 -1.089 3.272", "Si 1.089 1.089 3.272", "Si 1.089 3.272 1.089", "Si 1.089 -3.272 -1.089", "Si 1.089 -1.089 -3.272", "Si 3.272 1.089 1.089", "Si 3.272 -1.089 -1.089", "Si -3.272 1.089 -1.089", "Si -3.272 -1.089 1.089"]}, "lattice_strain": {"method": "r²SCAN in VASP 6.6.1 (our patched build): the doped cell's stress, less the undoped cell's and corrected for the plane waves' cutoff and the forces left on its atoms, over the host's stiffness. This is the strain that would free the cell, to first order, averaged over the dopant's orientations. It includes the free carriers' own effect. The bands below are at the undoped lattice, and the gap's further change is the undoped host's under this strain, in r²SCAN.", "known_error": "Against measured lattices, for 17 dopants in Si, Ge, diamond, GaAs, GaSb and two oxides, the median error in the strain over the dopants' density was 0.25 Å³, or 9%, with every sign right, which passed our check. In those oxides, Nb's in SrTiO₃ was 1% too large, and Sn's in In₂O₃ 37% too small. It has no layered host.", "mean_linear_strain_percent": -0.148, "linear_strain_over_the_dopants'_density_ang3": -0.98, "gap's_further_change_eV": -0.003}, "bands": {"method": "Each method is a self-consistent run in VASP 6.6.1 (our patched build) on the structure above, with a Gaussian smearing of 0.08 eV and no spin–orbit coupling. Our own script unfolds its orbitals by projecting them on the host's Bloch states. A doped cell's band edge is where most of the weight of the host's edge state has gone, so the dopant's own states may lie in the gap beyond it. Where the dopant splits degenerate states, an edge or valley is the mean of those that fold onto one k-point of the cell. Changes are from the same cell with no dopant, and an edge's own shift is against the mean potential at the cores of the host's atoms beyond the dopant's neighbours. A share on an atom is that of the weight within all the atoms' spheres. Carriers count as free where over half of their orbital (or 35%, if that gives a whole number of them) lies on the host's few states nearest the edge, or nearly all on its nearest dozen, and the edge itself holds some. Two filled orbitals that share one such state evenly count as one. The plane waves reach 430 eV, with the PAW files C_GW, N_GW and Si_GW. The undoped host's Fermi surface for that many carriers comes from fine k-meshes of its primitive cell, in the same method, at 0 K, and gives the rigid bands' values. The unfolded band's shift and slope at 2 pairs of k-points then give the values with the dopant, and those with the same carriers in a uniform background in its place. Those points lie away from the array's Bragg planes, on HSE06's surface for the nearest of 0.5, 1, 2 or 3 carriers in the cell. An ordered array also slows an orbital just by mixing in the host's states that it folds nearby, as a random alloy wouldn't. So the slope is divided by that which the same mixture of up to 14 of the nearest would have in the rigid bands. The Fermi level and the edges keep the array's repulsion between those states, except among nearly level ones, whose mean is taken. The optical mass is ne²/ε₀ωp², with ωp unscreened, so a measured plasma edge lies lower by about √ε∞. It has no enhancement by phonons. None of these functionals has the carriers' dynamical screening, which narrows a real doped crystal's gap, and only the hybrid has part of their exchange. The array folds host states near the conduction edge onto each other, and the dopant's self-consistent potential mixes them. The scattering potential is the root-mean-square matrix element between those that first become nearly level, about 0.00 eV from the edge and 1.44 Å⁻¹ apart, times the cell's volume. Where a second band is nearly level at the same wavevector, the mean includes the element with it too, which may be zero by symmetry. In the Born approximation the rate of scattering between them goes as its square. It isn't a mobility, and says nothing of scattering between other states. It's left out where the dopant mixes them strongly with further levels.", "known_error": "The masses missed our check against measured plasma energies: for 10 pairs of host and dopant, HSE06's median error was 32%, and the meta-GGAs' 19 to 34%. In HSE06, Mo in In₂O₃ got no mass, and counts as a miss. P in Ge was within 1%, Sn in In₂O₃ about 10% too light, C in GaAs 45% too heavy, and Nb in SrTiO₃ 65% too light. Two labs' masses for Al in ZnO themselves differ by a factor of 1.8. The rise of the absorption edge, or of the Fermi level over the valence edge, missed our check: for 10 donors in oxides and GaN, HSE06's was always above the measured one, by a median of 0.24 eV, or 82%, and the meta-GGAs' by 0.23 to 0.29 eV. It had the right order in 39 of the 41 pairs of one lab's samples that differ by over 0.05 eV. The gap's narrowing by carriers missed our check: for Si in β-Ga₂O₃ and Zn in GaAs, HSE06 gave only about 12% of that inferred from measurements, and the meta-GGAs about 5%. In our tests on F in ZnO and Al in Si, a cutoff of 620 eV with finer grids moved the meta-GGAs' change of gap, Fermi level and mass by at most 1%. For Al in 54 atoms of Si, a finer k-mesh moved HSE06's by 3%, 1% and under 1%. The array's shape matters. For 147 dopants in two shapes of cell, scaled to one concentration, r²SCAN's change of gap differed by a median of 0.012 eV (28% of it), and for one in ten by over 0.04 eV, or more than its own size. Between two shapes of cell, for 120 donors and acceptors in r²SCAN, the dopant's effect on the Fermi level differed by a median of 0.006 eV (2% of its depth), and for one in ten by over 0.04 eV (9%). Its effect on the mass differed by under 4% of the mass for nine in ten.", "HSE06, a screened hybrid": {"k_mesh": "2×2×2, shifted off Γ", "spin": "It was run without spin.", "outcome": "Each dopant gives 1 free electron to the host's conduction band, or 1.5×10²¹ cm⁻³.", "undoped_gap_eV": 2.223, "gap_change_eV": -0.023, "conduction_edge": {"shift_eV": -0.099, "weight_kept_percent": 99, "on_the_dopant_percent": 1.4, "split_between": [{"shift_eV": -0.257, "weight_percent": 33}, {"shift_eV": -0.021, "weight_percent": 67}]}, "valence_edge": {"shift_eV": -0.075, "weight_kept_percent": 98, "on_the_dopant_percent": 1.1}, "free_electrons": {"with_the_dopant": {"fermi_level_above_the_conduction_edge_eV": 0.642, "fermi_level_above_the_valence_edge_eV": 2.842, "optical_mass_in_electron_masses": 0.357, "unscreened_plasma_energy_eV": 2.42}, "undoped_in_a_uniform_background": {"gap_change_eV": -0.052, "fermi_level_above_the_conduction_edge_eV": 0.668, "optical_mass_in_electron_masses": 0.357, "unscreened_plasma_energy_eV": 2.42}, "undoped_with_rigid_bands": {"fermi_level_above_the_conduction_edge_eV": 0.658, "optical_mass_in_electron_masses": 0.362, "unscreened_plasma_energy_eV": 2.4, "states_at_the_fermi_level_per_eV_cm3": 3.9e+21}}, "band_at_the_fermi_surface": {"slope_over_the_undoped_band's": 1.01, "at_each_pair_of_k_points": [1.02, 1.01], "with_only_the_seven_nearest_put_down_to_the_array": 1.01, "with_the_array's_own_slowing": 1.0, "weight_kept_percent": 93, "on_the_dopant_percent": 2.4, "mostly_in_its_shell": "s", "on_the_replaced_atom_when_undoped_percent": 0.9}, "scattering_potential_for_electrons_eV_ang3": 52.0}, "r²SCAN, a meta-GGA": {"k_mesh": "6×6×6, shifted off Γ", "spin": "It was run without spin.", "outcome": "Each dopant gives 1 free electron to the host's conduction band, or 1.5×10²¹ cm⁻³.", "undoped_gap_eV": 1.72, "gap_change_eV": 0.01, "conduction_edge": {"shift_eV": -0.066, "weight_kept_percent": 99, "on_the_dopant_percent": 1.3, "split_between": [{"shift_eV": -0.178, "weight_percent": 33}, {"shift_eV": -0.011, "weight_percent": 67}]}, "valence_edge": {"shift_eV": -0.076, "weight_kept_percent": 98, "on_the_dopant_percent": 1.1}, "free_electrons": {"with_the_dopant": {"fermi_level_above_the_conduction_edge_eV": 0.626, "fermi_level_above_the_valence_edge_eV": 2.356, "optical_mass_in_electron_masses": 0.372, "unscreened_plasma_energy_eV": 2.37}, "undoped_in_a_uniform_background": {"gap_change_eV": -0.013, "fermi_level_above_the_conduction_edge_eV": 0.644, "optical_mass_in_electron_masses": 0.37, "unscreened_plasma_energy_eV": 2.37}, "undoped_with_rigid_bands": {"fermi_level_above_the_conduction_edge_eV": 0.643, "optical_mass_in_electron_masses": 0.371, "unscreened_plasma_energy_eV": 2.37, "states_at_the_fermi_level_per_eV_cm3": 4e+21}, "rigid_bands'_change_with_spin_orbit_coupling": {"fermi_level's_depth_eV": 0.0, "optical_mass_percent": 0}}, "band_at_the_fermi_surface": {"slope_over_the_undoped_band's": 1.0, "at_each_pair_of_k_points": [1.0, 1.0], "with_only_the_seven_nearest_put_down_to_the_array": 1.0, "with_the_array's_own_slowing": 0.98, "weight_kept_percent": 95, "on_the_dopant_percent": 2.2, "mostly_in_its_shell": "s", "on_the_replaced_atom_when_undoped_percent": 0.9}, "scattering_potential_for_electrons_eV_ang3": 37.0}, "TASK, a meta-GGA made for band gaps": {"k_mesh": "6×6×6, shifted off Γ", "spin": "It was run without spin.", "outcome": "Each dopant gives 1 free electron to the host's conduction band, or 1.5×10²¹ cm⁻³.", "undoped_gap_eV": 1.99, "gap_change_eV": -0.012, "conduction_edge": {"shift_eV": -0.095, "weight_kept_percent": 99, "on_the_dopant_percent": 1.3, "split_between": [{"shift_eV": -0.216, "weight_percent": 33}, {"shift_eV": -0.035, "weight_percent": 67}]}, "valence_edge": {"shift_eV": -0.083, "weight_kept_percent": 98, "on_the_dopant_percent": 1.1}, "free_electrons": {"with_the_dopant": {"fermi_level_above_the_conduction_edge_eV": 0.672, "fermi_level_above_the_valence_edge_eV": 2.649, "optical_mass_in_electron_masses": 0.347, "unscreened_plasma_energy_eV": 2.45}, "undoped_in_a_uniform_background": {"gap_change_eV": -0.045, "fermi_level_above_the_conduction_edge_eV": 0.691, "optical_mass_in_electron_masses": 0.346, "unscreened_plasma_energy_eV": 2.46}, "undoped_with_rigid_bands": {"fermi_level_above_the_conduction_edge_eV": 0.688, "optical_mass_in_electron_masses": 0.347, "unscreened_plasma_energy_eV": 2.45, "states_at_the_fermi_level_per_eV_cm3": 3.7e+21}}, "band_at_the_fermi_surface": {"slope_over_the_undoped_band's": 1.0, "at_each_pair_of_k_points": [1.0, 1.0], "with_only_the_seven_nearest_put_down_to_the_array": 1.0, "with_the_array's_own_slowing": 0.98, "weight_kept_percent": 95, "on_the_dopant_percent": 2.1, "mostly_in_its_shell": "s", "on_the_replaced_atom_when_undoped_percent": 0.9}, "scattering_potential_for_electrons_eV_ang3": 40.0}, "LAK, a meta-GGA made for gaps and bonding": {"k_mesh": "6×6×6, shifted off Γ", "spin": "It was run without spin.", "outcome": "Each dopant gives 1 free electron to the host's conduction band, or 1.5×10²¹ cm⁻³.", "undoped_gap_eV": 2.134, "gap_change_eV": -0.023, "conduction_edge": {"shift_eV": -0.099, "weight_kept_percent": 99, "on_the_dopant_percent": 1.3, "split_between": [{"shift_eV": -0.224, "weight_percent": 33}, {"shift_eV": -0.038, "weight_percent": 67}]}, "valence_edge": {"shift_eV": -0.075, "weight_kept_percent": 98, "on_the_dopant_percent": 1.0}, "free_electrons": {"with_the_dopant": {"fermi_level_above_the_conduction_edge_eV": 0.608, "fermi_level_above_the_valence_edge_eV": 2.719, "optical_mass_in_electron_masses": 0.378, "unscreened_plasma_energy_eV": 2.35}, "undoped_in_a_uniform_background": {"gap_change_eV": -0.051, "fermi_level_above_the_conduction_edge_eV": 0.631, "optical_mass_in_electron_masses": 0.376, "unscreened_plasma_energy_eV": 2.35}, "undoped_with_rigid_bands": {"fermi_level_above_the_conduction_edge_eV": 0.627, "optical_mass_in_electron_masses": 0.379, "unscreened_plasma_energy_eV": 2.35, "states_at_the_fermi_level_per_eV_cm3": 4e+21}}, "band_at_the_fermi_surface": {"slope_over_the_undoped_band's": 1.0, "at_each_pair_of_k_points": [1.0, 1.0], "with_only_the_seven_nearest_put_down_to_the_array": 1.0, "with_the_array's_own_slowing": 0.98, "weight_kept_percent": 94, "on_the_dopant_percent": 2.3, "mostly_in_its_shell": "s", "on_the_replaced_atom_when_undoped_percent": 0.8}, "scattering_potential_for_electrons_eV_ang3": 41.0}, "agreement": "The methods agree on the number of free carriers. At the undoped lattice the gap narrows in HSE06, TASK and LAK, and widens in r²SCAN. Against the rigid bands', the optical mass changes by no more than 8% in HSE06, r²SCAN, TASK and LAK."}, "repeat_in_a_second_code": {"method": "This case was drawn to be run in PBEsol in both VASP and Quantum ESPRESSO 7.5 (PseudoDojo's norm-conserving potentials, at 90 Ry), on the same structure and k-points. That tests the programs and potentials, and not the functional or our unfolding, since both take VASP's weights. Nor are these strains predictions, as the atoms aren't at rest in PBEsol.", "gap_change_eV": {"VASP": 0.016, "Quantum ESPRESSO": 0.016}, "conduction_band's_slope_over_the_undoped_one's": {"VASP": 0.996, "Quantum ESPRESSO": 0.996, "difference_percent": 0}, "scattering_potential_for_electrons_eV_ang3": {"VASP": 35, "Quantum ESPRESSO": 35, "difference_percent": 0}, "linear_strain_over_the_dopants'_density_ang3": {"VASP": -0.96, "Quantum ESPRESSO": -0.95, "difference_percent": 1}}, "run_times": ["PBEsol bands of the doped cell in Quantum ESPRESSO (64 atoms): 229 s on 32 vCPUs (AMD EPYC).", "PBEsol bands of the undoped cell in Quantum ESPRESSO (64 atoms): 356 s on 32 vCPUs (AMD EPYC)."]}